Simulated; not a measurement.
{"series": "Selective deposition: a layer of PhNMe₂ [N,N-dimethylaniline] on each surface", "what_changes": "the surface", "about": "These values are gathered from the members' own records, and the series may have further members that aren't given here. A pair of members is compared in the methods that have both. The methods disagree on it if two put it in opposite orders, each by more than any stated margin, and it's otherwise too close to tell if one is within that margin. Signs are counted likewise. A percentage is null where the mean size is within the margin. Agreement between methods doesn't show that they're right.", "quantities": [{"quantity": "the energy of adding the first molecule, in eV", "methods_and_checks": [{"for": ["amorphous Al₂O₃ with 7.2 OH per nm²"], "about": "Plane-wave PAW DFT on slabs in the DFT code, with no zero-point terms. Learned potentials proposed the packings, r²SCAN+rVV10 relaxed them, and any other method is a single point on those. Each energy is that of its own equation, and the full layer is by our own criterion. A lower packing may exist. This method's transition states missed our check against measurements: r²SCAN+rVV10 put 18 of 19, mostly of small molecules on silicon and metals, lower against the gas than experiments do, and was off by 0.38 eV on average (76% of their mean size, or 3.7 decades in a rate at 250 °C), and rev-vdW-DF2 by 0.30 eV (59%). A second check judged r²SCAN+rVV10's mean errors by pass marks that we fixed beforehand. Its measurements are mostly of small molecules, and its desorptions mostly of weakly bound ones, near 200 K. The 55 free-energy barriers to desorption from metals were 22% off, mostly too high, which passes, but is no better than guessing one value for all (rev-vdW-DF2 was 30% off, mostly too low, and misses). Without Au and Ag r²SCAN+rVV10's error is 32%, which would miss. The 31 on bare oxides and graphite were 18% off, which passes (rev-vdW-DF2 was 29% off, and misses). The 20 prefactors of desorption were 1.5 decades off, mostly too high, which only just passes, but is no better than guessing one value for all. The 16 free-energy barriers to a first reaction on metals were 26% off, mostly too low, which misses (rev-vdW-DF2 was 26% off, mostly too low, and misses). The 14 free-energy barriers to a layer's decomposition on metals were 51% off, mostly too high, which misses, and is no better than guessing one value for all (rev-vdW-DF2 was 50% off, and misses). The worst was four times too high, in a perfect layer that left its fragments no free site, and 3 more layers gave no value. The 10 chances that a precursor reacts at a collision were 4.2 decades off, too high in 8, which misses, and is no better than guessing one value for all (rev-vdW-DF2 was 4.0 decades off, too high in 8, and misses). About half of those references are our estimates from the dose that saturates a face, whereas the calculation is for its best site. The 12 chances that H₂ or CH₄ reacts at a collision with a metal were 1.6 decades off, too high in 12, which passes (rev-vdW-DF2 was 1.0 decades off, too high in 10, and passes). The 43 full layers' densities were 27% off, which misses. On metals the outcome was right for 42 of 43 molecules that react on heating, and 18 of 27 that leave whole, which misses. Another 5 of its slowest cases hadn't ended. No rate was checked for a precursor of Mo, Ru or Hf, on a native oxide, or for any precursor on a layer. These are calculated steps on ideal slabs, and no forecast of whether or where a film grows, even where the methods agree. A rule that we built on such steps called 22 of 50 published cases of selective deposition rightly (44%), where always saying “no selectivity” gets 25."}, {"for": ["bare Cu(111)", "bare Mo(110)", "bare Ru(0001)", "bare TiN(100)", "bare W(110)"], "about": "Plane-wave PAW DFT on slabs in the DFT code, with no zero-point terms. Learned potentials proposed the packings, r²SCAN+rVV10 relaxed them, and any other method is a single point on those. Each energy is that of its own equation, and the full layer is by our own criterion. A lower packing may exist. This method's transition states missed our check against measurements: r²SCAN+rVV10 put 18 of 19, mostly of small molecules on silicon and metals, lower against the gas than experiments do, and was off by 0.38 eV on average (76% of their mean size, or 3.7 decades in a rate at 250 °C), and rev-vdW-DF2 by 0.30 eV (59%). A second check judged r²SCAN+rVV10's mean errors by pass marks that we fixed beforehand. Its measurements are mostly of small molecules, and its desorptions mostly of weakly bound ones, near 200 K. The 55 free-energy barriers to desorption from metals were 22% off, mostly too high, which passes, but is no better than guessing one value for all (rev-vdW-DF2 was 30% off, mostly too low, and misses). Without Au and Ag r²SCAN+rVV10's error is 32%, which would miss. The 31 on bare oxides and graphite were 18% off, which passes (rev-vdW-DF2 was 29% off, and misses). The 20 prefactors of desorption were 1.5 decades off, mostly too high, which only just passes, but is no better than guessing one value for all. The 16 free-energy barriers to a first reaction on metals were 26% off, mostly too low, which misses (rev-vdW-DF2 was 26% off, mostly too low, and misses). The 14 free-energy barriers to a layer's decomposition on metals were 51% off, mostly too high, which misses, and is no better than guessing one value for all (rev-vdW-DF2 was 50% off, and misses). The worst was four times too high, in a perfect layer that left its fragments no free site, and 3 more layers gave no value. The 10 chances that a precursor reacts at a collision were 4.2 decades off, too high in 8, which misses, and is no better than guessing one value for all (rev-vdW-DF2 was 4.0 decades off, too high in 8, and misses). About half of those references are our estimates from the dose that saturates a face, whereas the calculation is for its best site. The 12 chances that H₂ or CH₄ reacts at a collision with a metal were 1.6 decades off, too high in 12, which passes (rev-vdW-DF2 was 1.0 decades off, too high in 10, and passes). The 43 full layers' densities were 27% off, which misses. On metals the outcome was right for 42 of 43 molecules that react on heating, and 18 of 27 that leave whole, which misses. Another 5 of its slowest cases hadn't ended. No rate was checked for a precursor of Mo, Ru or Hf, on a native oxide, or for any precursor on a layer. The agreement is also counted without RPBE, for lack of a dispersion term. These are calculated steps on ideal slabs, and no forecast of whether or where a film grows, even where the methods agree. A rule that we built on such steps called 22 of 50 published cases of selective deposition rightly (44%), where always saying “no selectivity” gets 25."}], "members": [{"member": "amorphous Al₂O₃ with 7.2 OH per nm²", "note": "PhNMe₂ → PhNMe₂*, up to 0.9 per nm². Its own record lists a doubt.", "r²SCAN+rVV10": -1.4, "rev-vdW-DF2": -1.26, "optB88-vdW": -1.54, "HSE06-D3(BJ)": -1.43, "ωB97M-V": -1.58}, {"member": "bare Cu(111)", "note": "PhNMe₂ → C₈H₁₀N* + ½ H₂ (scission of one of its C–H bonds), up to 2.0 per nm². Its own record lists a doubt.", "r²SCAN+rVV10": -0.45, "rev-vdW-DF2": -0.14, "optB88-vdW": -0.26, "RPBE": 1.58}, {"member": "bare Mo(110)", "note": "PhNMe₂ → C₈H₁₀N* + ½ H₂ (scission of one of its C–H bonds), up to 2.0 per nm². Its own record lists a doubt.", "r²SCAN+rVV10": -3.55, "rev-vdW-DF2": -3.26, "optB88-vdW": -2.99, "RPBE": -0.94}, {"member": "bare Ru(0001)", "note": "PhNMe₂ → C₈H₁₀N* + ½ H₂ (scission of one of its C–H bonds), up to 1.9 per nm².", "r²SCAN+rVV10": -3.36, "rev-vdW-DF2": -2.94, "optB88-vdW": -2.65, "RPBE": -0.37}, {"member": "bare TiN(100)", "note": "PhNMe₂ → C₈H₁₀N* + ½ H₂ (scission of one of its C–H bonds on the face's metal atoms), up to 2.2 per nm². Its own record lists a doubt.", "r²SCAN+rVV10": -0.61, "rev-vdW-DF2": -0.33, "optB88-vdW": -0.55, "RPBE": 1.06}, {"member": "bare W(110)", "note": "PhNMe₂ → C₈H₁₀N* + ½ H₂ (scission of one of its C–H bonds), up to 2.0 per nm². Its own record lists a doubt.", "r²SCAN+rVV10": -3.49, "rev-vdW-DF2": -3.0, "optB88-vdW": -2.69, "RPBE": -0.71}], "agreement": {"margin": 0.03, "all methods but RPBE": {"on_each_member's_sign": {"agree": 6, "disagree": 0}, "on_each_pair's_order": {"agree": 15, "disagree": 0}}, "all methods": {"on_each_member's_sign": {"agree": 4, "disagree": 2}, "on_each_pair's_order": {"agree": 15, "disagree": 0}}, "rev-vdW-DF2 against r²SCAN+rVV10": {"on_each_member's_sign": {"agree": 6, "disagree": 0}, "on_each_pair's_order": {"agree": 15, "disagree": 0}, "mean_difference": 0.322, "mean_absolute_difference_as_percent_of_the_mean_size": 15.0, "mean_absolute_difference_in_changes_between_members_as_percent_of_their_mean_size": 8.4}, "optB88-vdW against r²SCAN+rVV10": {"on_each_member's_sign": {"agree": 6, "disagree": 0}, "on_each_pair's_order": {"agree": 15, "disagree": 0}, "mean_difference": 0.363, "mean_absolute_difference_as_percent_of_the_mean_size": 19.1, "mean_absolute_difference_in_changes_between_members_as_percent_of_their_mean_size": 26.9}, "RPBE against r²SCAN+rVV10": {"on_each_member's_sign": {"agree": 3, "disagree": 2}, "on_each_pair's_order": {"agree": 10, "disagree": 0}, "mean_difference": 2.42, "mean_absolute_difference_as_percent_of_the_mean_size": 105.4, "mean_absolute_difference_in_changes_between_members_as_percent_of_their_mean_size": 37.3}}}, {"quantity": "the mean energy of adding a molecule, up to the full layer, in eV", "methods_and_checks": [{"for": ["amorphous Al₂O₃ with 7.2 OH per nm²"], "about": "Plane-wave PAW DFT on slabs in the DFT code, with no zero-point terms. Learned potentials proposed the packings, r²SCAN+rVV10 relaxed them, and any other method is a single point on those. Each energy is that of its own equation, and the full layer is by our own criterion. A lower packing may exist. This method's transition states missed our check against measurements: r²SCAN+rVV10 put 18 of 19, mostly of small molecules on silicon and metals, lower against the gas than experiments do, and was off by 0.38 eV on average (76% of their mean size, or 3.7 decades in a rate at 250 °C), and rev-vdW-DF2 by 0.30 eV (59%). A second check judged r²SCAN+rVV10's mean errors by pass marks that we fixed beforehand. Its measurements are mostly of small molecules, and its desorptions mostly of weakly bound ones, near 200 K. The 55 free-energy barriers to desorption from metals were 22% off, mostly too high, which passes, but is no better than guessing one value for all (rev-vdW-DF2 was 30% off, mostly too low, and misses). Without Au and Ag r²SCAN+rVV10's error is 32%, which would miss. The 31 on bare oxides and graphite were 18% off, which passes (rev-vdW-DF2 was 29% off, and misses). The 20 prefactors of desorption were 1.5 decades off, mostly too high, which only just passes, but is no better than guessing one value for all. The 16 free-energy barriers to a first reaction on metals were 26% off, mostly too low, which misses (rev-vdW-DF2 was 26% off, mostly too low, and misses). The 14 free-energy barriers to a layer's decomposition on metals were 51% off, mostly too high, which misses, and is no better than guessing one value for all (rev-vdW-DF2 was 50% off, and misses). The worst was four times too high, in a perfect layer that left its fragments no free site, and 3 more layers gave no value. The 10 chances that a precursor reacts at a collision were 4.2 decades off, too high in 8, which misses, and is no better than guessing one value for all (rev-vdW-DF2 was 4.0 decades off, too high in 8, and misses). About half of those references are our estimates from the dose that saturates a face, whereas the calculation is for its best site. The 12 chances that H₂ or CH₄ reacts at a collision with a metal were 1.6 decades off, too high in 12, which passes (rev-vdW-DF2 was 1.0 decades off, too high in 10, and passes). The 43 full layers' densities were 27% off, which misses. On metals the outcome was right for 42 of 43 molecules that react on heating, and 18 of 27 that leave whole, which misses. Another 5 of its slowest cases hadn't ended. No rate was checked for a precursor of Mo, Ru or Hf, on a native oxide, or for any precursor on a layer. These are calculated steps on ideal slabs, and no forecast of whether or where a film grows, even where the methods agree. A rule that we built on such steps called 22 of 50 published cases of selective deposition rightly (44%), where always saying “no selectivity” gets 25."}, {"for": ["bare Cu(111)", "bare Mo(110)", "bare Ru(0001)", "bare TiN(100)", "bare W(110)"], "about": "Plane-wave PAW DFT on slabs in the DFT code, with no zero-point terms. Learned potentials proposed the packings, r²SCAN+rVV10 relaxed them, and any other method is a single point on those. Each energy is that of its own equation, and the full layer is by our own criterion. A lower packing may exist. This method's transition states missed our check against measurements: r²SCAN+rVV10 put 18 of 19, mostly of small molecules on silicon and metals, lower against the gas than experiments do, and was off by 0.38 eV on average (76% of their mean size, or 3.7 decades in a rate at 250 °C), and rev-vdW-DF2 by 0.30 eV (59%). A second check judged r²SCAN+rVV10's mean errors by pass marks that we fixed beforehand. Its measurements are mostly of small molecules, and its desorptions mostly of weakly bound ones, near 200 K. The 55 free-energy barriers to desorption from metals were 22% off, mostly too high, which passes, but is no better than guessing one value for all (rev-vdW-DF2 was 30% off, mostly too low, and misses). Without Au and Ag r²SCAN+rVV10's error is 32%, which would miss. The 31 on bare oxides and graphite were 18% off, which passes (rev-vdW-DF2 was 29% off, and misses). The 20 prefactors of desorption were 1.5 decades off, mostly too high, which only just passes, but is no better than guessing one value for all. The 16 free-energy barriers to a first reaction on metals were 26% off, mostly too low, which misses (rev-vdW-DF2 was 26% off, mostly too low, and misses). The 14 free-energy barriers to a layer's decomposition on metals were 51% off, mostly too high, which misses, and is no better than guessing one value for all (rev-vdW-DF2 was 50% off, and misses). The worst was four times too high, in a perfect layer that left its fragments no free site, and 3 more layers gave no value. The 10 chances that a precursor reacts at a collision were 4.2 decades off, too high in 8, which misses, and is no better than guessing one value for all (rev-vdW-DF2 was 4.0 decades off, too high in 8, and misses). About half of those references are our estimates from the dose that saturates a face, whereas the calculation is for its best site. The 12 chances that H₂ or CH₄ reacts at a collision with a metal were 1.6 decades off, too high in 12, which passes (rev-vdW-DF2 was 1.0 decades off, too high in 10, and passes). The 43 full layers' densities were 27% off, which misses. On metals the outcome was right for 42 of 43 molecules that react on heating, and 18 of 27 that leave whole, which misses. Another 5 of its slowest cases hadn't ended. No rate was checked for a precursor of Mo, Ru or Hf, on a native oxide, or for any precursor on a layer. The agreement is also counted without RPBE, for lack of a dispersion term. These are calculated steps on ideal slabs, and no forecast of whether or where a film grows, even where the methods agree. A rule that we built on such steps called 22 of 50 published cases of selective deposition rightly (44%), where always saying “no selectivity” gets 25."}], "members": [{"member": "amorphous Al₂O₃ with 7.2 OH per nm²", "note": "PhNMe₂ → PhNMe₂*, up to 0.9 per nm². Its own record lists a doubt.", "r²SCAN+rVV10": -1.4, "rev-vdW-DF2": -1.26, "optB88-vdW": -1.54, "HSE06-D3(BJ)": -1.43, "ωB97M-V": -1.58}, {"member": "bare Cu(111)", "note": "PhNMe₂ → C₈H₁₀N* + ½ H₂ (scission of one of its C–H bonds), up to 2.0 per nm². Its own record lists a doubt.", "r²SCAN+rVV10": -0.29, "rev-vdW-DF2": -0.06, "optB88-vdW": -0.24, "RPBE": 1.65}, {"member": "bare Mo(110)", "note": "PhNMe₂ → C₈H₁₀N* + ½ H₂ (scission of one of its C–H bonds), up to 2.0 per nm². Its own record lists a doubt.", "r²SCAN+rVV10": -3.11, "rev-vdW-DF2": -2.81, "optB88-vdW": -2.57, "RPBE": -0.28}, {"member": "bare Ru(0001)", "note": "PhNMe₂ → C₈H₁₀N* + ½ H₂ (scission of one of its C–H bonds), up to 1.9 per nm².", "r²SCAN+rVV10": -2.64, "rev-vdW-DF2": -2.27, "optB88-vdW": -2.04, "RPBE": 0.46}, {"member": "bare TiN(100)", "note": "PhNMe₂ → C₈H₁₀N* + ½ H₂ (scission of one of its C–H bonds on the face's metal atoms), up to 2.2 per nm². Its own record lists a doubt.", "r²SCAN+rVV10": -0.84, "rev-vdW-DF2": -0.57, "optB88-vdW": -0.85, "RPBE": 1.11}, {"member": "bare W(110)", "note": "PhNMe₂ → C₈H₁₀N* + ½ H₂ (scission of one of its C–H bonds), up to 2.0 per nm². Its own record lists a doubt.", "r²SCAN+rVV10": -3.14, "rev-vdW-DF2": -2.71, "optB88-vdW": -2.39, "RPBE": -0.12}], "agreement": {"margin": 0.03, "all methods but RPBE": {"on_each_member's_sign": {"agree": 6, "disagree": 0}, "on_each_pair's_order": {"agree": 14, "disagree": 0, "too_close_to_tell": 1}}, "all methods": {"on_each_member's_sign": {"agree": 3, "disagree": 3}, "on_each_pair's_order": {"agree": 14, "disagree": 0, "too_close_to_tell": 1}}, "rev-vdW-DF2 against r²SCAN+rVV10": {"on_each_member's_sign": {"agree": 6, "disagree": 0}, "on_each_pair's_order": {"agree": 14, "disagree": 0, "too_close_to_tell": 1}, "mean_difference": 0.29, "mean_absolute_difference_as_percent_of_the_mean_size": 15.2, "mean_absolute_difference_in_changes_between_members_as_percent_of_their_mean_size": 8.5}, "optB88-vdW against r²SCAN+rVV10": {"on_each_member's_sign": {"agree": 6, "disagree": 0}, "on_each_pair's_order": {"agree": 14, "disagree": 0, "too_close_to_tell": 1}, "mean_difference": 0.298, "mean_absolute_difference_as_percent_of_the_mean_size": 18.3, "mean_absolute_difference_in_changes_between_members_as_percent_of_their_mean_size": 30.4}, "RPBE against r²SCAN+rVV10": {"on_each_member's_sign": {"agree": 2, "disagree": 3}, "on_each_pair's_order": {"agree": 9, "disagree": 0, "too_close_to_tell": 1}, "mean_difference": 2.57, "mean_absolute_difference_as_percent_of_the_mean_size": 128.1, "mean_absolute_difference_in_changes_between_members_as_percent_of_their_mean_size": 42.5}}}]}